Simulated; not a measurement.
{"formula": "NdNi2As2", "space_group": "I4/mmm", "property": "surface energy and work function", "of": {"face": "(1 0 1)", "termination": "As, with Ni at 0.44 Å beneath it as cut"}, "method": {"name": "r²SCAN on a slab", "program": "our DFT code", "known_error": "In our r²SCAN tests, work functions were 0.2 eV too low on average and up to 0.7 (37 faces of 16 crystals), and five elements' mean surface energies within 21% of measurement; compounds' are untested."}, "notes": ["The slab has no spin, so any moment that Ni would take up at the face is left out.", "The surface stress is rough: in our test on one face of a metal, it went from 0.8 to 1.9 N/m with the mesh and the thickness.", "The slab is bare and stoichiometric. A learned potential (PET-OMat) chose its cut and starting positions, from which r²SCAN relaxed it. A reconstruction may have been missed, and no other thickness was tried.", "The remaining notes are on the crystal's structure and ground state.", "A real form can lie above another if it is made at high pressure or temperature. DFT can also misrank two forms, as r²SCAN puts rutile above anatase, and hcp Co above bcc.", "Nd is calculated as trivalent, with its 4f electrons held in the core, so their moment and levels are left out. Its PAW file is pslibrary's, regenerated with an added f projector that was set by agreement with VASP."], "caution": "The crystal's structure or ground state is in some doubt; see the notes after the results.", "values": {"surface_energy_J_per_m2": 1.1, "work_function_eV": 4.73, "tensile_surface_stress_averaged_over_directions_N_per_m": 1.7, "outer_atoms_move_out_from_slab_middle_A": {"As": 0.03}}, "structure": {"cell": {"a": 4.082, "c": 9.983}, "sites": [["Nd", "2a", 0, 0, 0], ["Ni", "4d", 0, 0.5, 0.25], ["As", "4e", 0, 0, 0.3663]], "relaxed_in": "r²SCAN", "starting_structure": "a calculated one from the Materials Project", "slab": {"atoms": 20, "thickness_A": 15.1, "surface_cell": {"a": 4.08, "b": 5.77, "gamma": 110.7}}}, "ground_state": {"method": "r²SCAN", "program": "our DFT code", "energy_above_hull_meV_per_atom": 23, "magnetic_order_without_4f_moments": "none"}, "notes_on_the_results": {"notes": ["The cut breaks 18.2 Nd–As (3.18 Å), 9.1 Nd–Ni (3.22 Å), 9.1 Ni–As (2.35 Å), 9.1 Ni–Ni (2.89 Å) and 4.5 As–As (2.67 Å) bonds per nm², for the two new faces together.", "The remaining notes are on the crystal's structure and ground state.", "The crystal lies 23 meV per atom above another structure of this formula, a measured one (COD 1540174) in space group P4/nmm."]}, "run_times": {"this_property": ["The learned potential PET-OMat, first guess at the structure, which DFT may not use (5 atoms): 9 s on 4 vCPUs (Intel Xeon).", "The learned potential PET-OMat, screening and relaxations of candidate slabs, 3 runs (at most 112 atoms): from 42 s (1 face) to 2.5 min (12 faces) on 16 vCPUs (AMD EPYC), summing to 4.0 min.", "Our DFT code, r²SCAN relaxation in a fixed cell, 3 runs (cell with vacuum): from 22 s (30 atoms, 45 k-points, 4 steps) to 2.1 min (30 atoms, 45 k-points, 6 steps) on 16 vCPUs, summing to 3.5 min.", "Our DFT code, r²SCAN single point, 4 runs: from 56 s (10 atoms, 1,274 k-points) to 2.0 min (30 atoms, 98 k-points, cell with vacuum) on 16 vCPUs (Intel Xeon), summing to 5.7 min.", "Our DFT code, r²SCAN single point, 2 runs (5 atoms): 94 s (3,528 k-points) and 1.7 min (2,548 k-points) on 4 vCPUs (Intel Xeon).", "Together these used 3.8 vCPU-hours.", "These runs were for 3 cuts of its faces together."]}}